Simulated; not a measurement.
{"formula": "Mn2Zn5", "space_group": "C2/c", "property": "Bader charges", "method": {"name": "r²SCAN, with Bader's analysis of the density", "program": "our DFT code", "known_error": "In our tests on over 100 crystals, our DFT code's and VASP's mean charges of an element differed by 0.01 e in the median, and by about 0.3 e at most, in perchlorates, where our DFT code's match a calculation with all the electrons."}, "notes": ["Sites are numbered by element in the order of the structure's list, and are given only where an element's atoms differ by 0.05 e or more.", "A Bader charge is not an oxidation state: in a salt it's usually smaller, and in an alloy it also counts how the atoms share the space.", "Our own script averages the atoms' charges, and gives any maximum of the density on a bond between two like atoms of a non-metal or metalloid to those atoms.", "Electrons between the atoms, as in an electride, count as an atom's unless the density has a maximum there.", "The remaining notes are on the crystal's structure and ground state.", "r²SCAN can give a metal moments that are too large, or that the real one lacks, and can choose the wrong order."], "structure": {"cell": {"a": 12.16, "b": 4.64, "c": 7.032, "beta": 94.1}, "sites": [["Mn", "8f", 0.0721, 0.1706, 0.1088], ["Zn", "4e", 0, 0.6741, 0.25], ["Zn", "8f", 0.1417, 0.3296, 0.4629], ["Zn", "8f", 0.2144, 0.1711, 0.8258]], "relaxed_in": "r²SCAN", "starting_structure": "a calculated one from the Alexandria database"}, "values": {"mean_charges_e": {"Mn": 0.38, "Zn": -0.15}, "charges_of_unlike_sites_e": {"Zn1": -0.26, "Zn2": -0.15, "Zn3": -0.1}, "mean_basin_volumes_Å3": {"Mn": 13.2, "Zn": 14.5}}, "ground_state": {"method": "r²SCAN", "program": "our DFT code", "energy_above_hull_meV_per_atom": 41, "magnetic_order": "antiferromagnetic"}, "run_times": {"this_property": ["Our DFT code, r²SCAN single point with Bader charges (28 atoms, 224 k-points, spin-polarised): 90 s on 16 vCPUs (AMD EPYC)."]}}